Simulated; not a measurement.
{"formula": "Au2TiAl", "space_group": "P4/mmm", "property": "Bader charges", "method": {"name": "r²SCAN, with Bader's analysis of the density", "program": "our DFT code", "known_error": "In our tests on over 100 crystals, our DFT code's and VASP's mean charges of an element differed by 0.01 e in the median, and by about 0.3 e at most, in perchlorates, where our DFT code's match a calculation with all the electrons."}, "notes": ["A Bader charge is not an oxidation state: in a salt it's usually smaller, and in an alloy it also counts how the atoms share the space.", "Our own script averages the atoms' charges, and gives any maximum of the density on a bond between two like atoms of a non-metal or metalloid to those atoms.", "Electrons between the atoms, as in an electride, count as an atom's unless the density has a maximum there.", "The values leave out spin–orbit coupling.", "The remaining notes are on the crystal's structure and ground state.", "r²SCAN can give a metal moments that are too large, or that the real one lacks, and can choose the wrong order."], "caution": "The crystal's structure or ground state is in some doubt; see the notes after the results.", "structure": {"cell": {"a": 3.066, "c": 7.009}, "sites": [["Au", "2g", 0, 0, 0.2666], ["Ti", "1c", 0.5, 0.5, 0], ["Al", "1d", 0.5, 0.5, 0.5]], "relaxed_in": "r²SCAN", "starting_structure": "a calculated one from the Alexandria database"}, "values": {"mean_charges_e": {"Au": -1.61, "Ti": 1.39, "Al": 1.82}, "mean_basin_volumes_Å3": {"Au": 24.0, "Ti": 11.0, "Al": 6.9}}, "ground_state": {"method": "r²SCAN", "program": "our DFT code", "energy_above_hull_meV_per_atom": 63, "magnetic_order": "ferromagnetic", "kind_of_order_is_decided_in_this_method": false}, "notes_on_the_results": {"notes": ["The remaining notes are on the crystal's structure and ground state.", "Another structure of this formula, one from the Materials Project in space group Fm-3m, lies 22 meV per atom below the crystal.", "The magnetic order is undecided, since the lowest states are too close to rank with confidence."]}, "run_times": {"this_property": ["Our DFT code, r²SCAN single point with Bader charges (4 atoms, 3,456 k-points, spin-polarised): 85 s on 4 vCPUs (Intel Xeon)."]}}